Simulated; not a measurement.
{"formula": "Zr4IrAg", "space_group": "P4/mmm", "property": "electric field gradients and quadrupole couplings", "method": {"name": "r²SCAN", "program": "dft", "known_error": "These runs use's own PAW data, which differ from the ground state's."}, "notes": ["The gradients are for atoms at rest. Vzz is the tensor's principal value of largest size. A coupling is the size of eQVzz/h, for the isotope's tabulated quadrupole moment Q (Stone, IAEA, INDC(NDS)-0833, 2021). A site's number counts its element's sites in the structure's order.", "Spin–orbit coupling is left out, which can move the gradients at and beside Ir. In our tests it moved some heavy elements' by next to nothing, and Bi's in Bi₂Se₃ by over half."], "caution": "Some of these results are doubtful; see the notes after them.", "values": {"sites": {"Zr1": {"Vzz_1e21_V_per_m2": 3.22, "asymmetry": 0.0, "isotope": "91Zr", "quadrupole_coupling_size_MHz": 13.7, "highest_NQR_line_MHz": 4.1}, "Zr2": {"Vzz_1e21_V_per_m2": 0.41, "asymmetry": 0.0, "isotope": "91Zr", "quadrupole_coupling_size_MHz": 1.74, "highest_NQR_line_MHz": 0.523}, "Ir": {"Vzz_1e21_V_per_m2": -13.0, "asymmetry": 0.0, "Vzz_axis": "along c", "isotope": "191Ir", "quadrupole_coupling_size_MHz": 256, "highest_NQR_line_MHz": 128}, "Ag": {"Vzz_1e21_V_per_m2": -5.45, "asymmetry": 0.0}}}, "structure": {"cell": {"a": 3.304, "c": 11.225}, "sites": [["Zr", "2g", 0, 0, 0.3291], ["Zr", "2h", 0.5, 0.5, 0.1452], ["Ir", "1a", 0, 0, 0], ["Ag", "1d", 0.5, 0.5, 0.5]], "relaxed_in": "r²SCAN", "starting_structure": "a guess, made by putting other elements into a known structure and scaling its cell"}, "ground_state": {"method": "r²SCAN", "program": "dft", "energy_above_hull_meV_per_atom": 56, "magnetic_order": "none"}, "notes_on_the_results": {"notes": ["By Löwdin's projections in the DFT code, Ir's d orbitals hold 8.05 electrons, and dxy + dx²−y² − (dxz + dyz)/2 − dz² is +0.09, with z along the axis of Vzz. These counts move charge from anions to cations, so they compare only between sites with like neighbours, and to about 0.03 electron. A positive imbalance makes Vzz more positive, but uneven p orbitals, which aren't counted, often outweigh it.", "The gradient at Ir is less sure than the known error says.", "At Zr1, Zr2 and Ag, a coarser mesh of k-points may change the gradient by up to a quarter, or by 0.04 × 10²¹ V/m² where it is small."]}, "run_times": {"this_property": ["r²SCAN single point with electric field gradients (6 atoms, 3,240 k-points): 83 s on 4 vCPUs (Intel Xeon).", "r²SCAN single point with electric field gradients on a coarser k-mesh as a check (6 atoms, 1,536 k-points): 41 s on 4 vCPUs (Intel Xeon).", "r²SCAN single point (6 atoms, 726 k-points): 12 s on 4 vCPUs (AMD EPYC).", "Together these used 9.1 vCPU-minutes."]}}